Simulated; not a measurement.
{"formula": "Cr5Ge3", "space_group": "I4/mcm", "property": "dilute substitutional solute", "of": {"solute": "B", "on_the_site_of": "Ge"}, "method": {"name": "r²SCAN supercell, relaxed in a fixed cell and corrected for its strain", "program": "dft", "known_error": "In pure non-magnetic metals, plain r²SCAN missed 22 measured heats of solution by 0.13 eV on average and up to 0.5, 32 changes of volume by 0.6 Å³ and up to 3.8, with transition metals' the worst, and 18 bindings with a vacancy by 0.07 eV and up to 0.2, and all three heats at saturation were 0.3 to 0.7 eV too high; no compound was checked; no magnet was checked in this functional."}, "notes": ["One atom of B took the place of one of Ge in an antiferromagnetic supercell of 48 atoms that repeats every 9.7 Å, and the atoms were relaxed in the fixed cell. Each of two unlike sites was calculated.", "An element's sites are numbered in the order in which the structure lists them.", "The remaining notes are on the crystal's structure and ground state.", "r²SCAN can give a metal moments that are too large, or that the real one lacks, and can choose the wrong order.", "r²SCAN's large moments on Cr made several metals' volumes over 5% too large in our tests."], "caution": "Some of these results are doubtful; see the notes after them.", "structure": {"cell": {"a": 9.737, "c": 4.964}, "sites": [["Cr", "4b", 0, 0.5, 0.25], ["Cr", "16k", 0.0761, 0.2319, 0], ["Ge", "4a", 0, 0, 0.25], ["Ge", "8h", 0.1668, 0.6668, 0]], "relaxed_in": "r²SCAN", "starting_structure": "a calculated one from the Materials Project"}, "values": {"replaces": "Ge", "site": ["Ge", "4a", 0, 0, 0.25], "heat_of_solution_from_its_element_eV": 0.4, "chemical_potential_of_the_replaced_atom_for_that_heat_from_its_element_eV": -0.03, "heat_of_solution_at_saturation_eV": 1.25, "change_of_volume_Å3_per_solute_atom": -16.1}, "ground_state": {"method": "r²SCAN", "program": "dft", "energy_above_hull_meV_per_atom": 0, "magnetic_order": "antiferromagnetic"}, "notes_on_the_results": {"notes": ["Its heat of solution on Ge1 is 0.40 eV, counted from α-rhombohedral B (space group R-3m). That is for the growth of the host that favours the solute most, with a chemical potential, counted from the element at 0 K, of −0.03 eV for Ge, in equilibrium with elemental Cr. The heat would be 0.91 eV on Ge2. At saturation the heat on Ge1 is 1.25 eV, with chemical potentials, counted from the elements at 0 K, of −0.85 eV for B and −0.03 eV for Ge, in equilibrium with elemental Cr and solid CrB from the Materials Project. The higher the heat at saturation, the less dissolves there. The other elements' sites weren't calculated, and may be cheaper.", "With the B on Ge1, relaxing moves the nearest atoms: 2 Ge by 0.19 Å inwards; 8 Cr by 0.14 Å inwards on average. The B stays on the site, and as nearest neighbours has 2 Ge at 2.29 Å and 8 Cr at 2.49 to 2.59 Å. By the cell's stress and the host's bulk modulus, each atom of B would shrink the crystal by 16.1 Å³, or 110% of a mean atom's volume. For the fixed cell's strain, 0.06 eV has been taken off its energy there. For a large misfit, larger cells changed the heats by up to 0.2 eV in our three tests, and may change them by more. The B has next to no moment.", "On Ge2 the B would change the volume by −14.8 Å³, and has 10 Cr at 2.36 to 2.78 Å.", "No site between the atoms was calculated, and B usually prefers one in a metal. Each cell was relaxed again after the B had been pushed 0.3 Å off its place, so that no symmetry could hold it. That gained no more than 0.02 eV. A lower form may still have been missed. Zero-point motion and the entropy of vibrations are left out.", "The remaining notes are on the crystal's structure and ground state.", "In its magnetic order, a distortion shifts atoms by up to 0.08 Å, which is averaged out in the structure that is given."]}, "run_times": {"this_property": ["Choice of a supercell: 2 s on 16 vCPUs (AMD EPYC).", "r²SCAN single point (16 atoms, 600 k-points, spin-polarised): 3.6 min on 16 vCPUs (AMD EPYC).", "r²SCAN single point, 4 runs (spin-polarised): from 1.9 min (16 atoms, 600 k-points) to 6.1 min (48 atoms, 200 k-points) on 16 vCPUs (AMD EPYC), summing to 15 min.", "r²SCAN relaxation in a fixed cell, 6 runs (48 atoms, 3×3×3 k-mesh, spin-polarised): from 94 s (5 steps) to 2.6 min (7 steps) on 16 vCPUs (AMD EPYC), summing to 13 min.", "Together these used 8.5 vCPU-hours.", "Its runs, timed or not, include those on the perfect crystal, but not any shared ones behind its elements' energies and its competing phases."]}}